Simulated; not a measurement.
{"formula": "Ba3CuTe2O9", "space_group": "P-3m1", "property": "relaxed structure and formation energy", "method": {"name": "r²SCAN", "program": "dft", "known_error": "On oxides and halides in our tests, it missed measured formation enthalpies by 0.07 eV per atom and volumes by 1% on average. Its competing phases and elements may have used any of our builds. Put on one zero, their energies agreed within 0.13 meV per atom in nine of ten, but about one magnetic run in fifty ended in another state."}, "notes": ["A learned potential took the relaxation's first steps, and DFT finished it. No distortion of lower symmetry was looked for, except any that an order of spins or orbitals brings, so the crystal may be unstable against one.", "The values with spin–orbit coupling rest on a further run, with no atom moved. All the others leave it out.", "The hull is built from a list of measured and predicted phases of these elements, in the same method. Most of those were relaxed by a learned potential and then loosely by DFT, which in a few left the potential's cell as it was.", "In our tests the cohesive energies of 22 transition metals missed by 0.4 eV per atom on average, and a compound carries its elements' errors in proportion.", "The states at the Fermi level are averaged over about 0.1 eV.", "A label such as Ba1 counts that element's sites, in the structure's order.", "The formation energy is relative to bcc Ba, fcc Cu, trigonal Te and O₂ molecules.", "Our list of phases has no other structure of this formula, so none was compared.", "r²SCAN binds monovalent Cu in oxides too weakly against divalent Cu and the metal, by about 0.1 eV for each Cu atom in our test against measurement. So it makes Cu₂O unstable against CuO and Cu, though the real one is stable."], "structure": {"cell": {"a": 5.859, "c": 7.208}, "sites": [["Ba", "1a", 0, 0, 0], ["Ba", "2d", "1/3", "2/3", 0.3398], ["Cu", "1b", 0, 0, 0.5], ["Te", "2d", "1/3", "2/3", 0.8226], ["O", "3e", 0.5, 0, 0], ["O", "6i", 0.1729, 0.8271, 0.6769]], "relaxed_in": "r²SCAN", "before_relaxation": {"source": "a calculated one from the Alexandria database", "space_group": "P-3m1", "cell": {"a": 5.924, "c": 7.289}, "sites": [["Ba", "1a", 0, 0, 0], ["Ba", "2d", "1/3", "2/3", 0.3391], ["Cu", "1b", 0, 0, 0.5], ["Te", "2d", "1/3", "2/3", 0.8223], ["O", "3e", 0.5, 0, 0], ["O", "6i", 0.1723, 0.8277, 0.6763]]}}, "values": {"formation_energy_eV_per_atom": -1.983, "energy_above_hull_meV_per_atom": 52, "cohesive_energy_eV_per_atom": 4.66, "band_gap_eV": 0.0, "states_at_fermi_level_per_eV_per_atom": 0.08, "unenhanced_sommerfeld_coefficient_mJ_per_K2_per_mol_of_atoms": 0.2, "density_g_per_cm3": 6.78, "volume_Å3_per_atom": 14.29, "magnetic_order": "none", "formation_energy_with_spin_orbit_eV_per_atom": -1.974, "band_gap_with_spin_orbit_eV": 0.0, "states_at_fermi_level_with_spin_orbit_per_eV_per_atom": 0.09, "dimensions_of_bonding": 3, "is_polar": false, "nearest_neighbours_Å": {"Te–O": 1.94, "Cu–O": 2.17, "Ba–O": 2.92}, "neighbours": {"Ba1": "12 O (6 at 2.92 and 6 at 2.93 Å) [BaO₁₂ cuboctahedron]", "Ba2": "12 O (3 at 2.92, 6 at 2.93 and 3 at 2.98 Å) [BaO₁₂ cuboctahedron]", "Cu": "6 O at 2.17 Å [CuO₆ octahedron]", "Te": "6 O (3 at 1.94 and 3 at 2.12 Å) [TeO₆ octahedron]", "O1": "2 Te at 2.12 Å (180° apart) and 4 Ba (2 at 2.93 and 2 at 2.98 Å)", "O2": "1 Te at 1.94 Å, 1 Cu at 2.17 Å (Te–O–Cu 177°) and 4 Ba (2 at 2.92 and 2 at 2.93 Å)"}, "shortest_distances_of_other_pairs_Å": {"Ba–Cu": 3.57}, "lowest_mixture_of_other_formulas": [{"formula": "Ba2CuTeO6", "space_group": "P-1", "share_of_atoms": 0.667, "formation_energy_eV_per_atom": -2.005, "structure_is_from": "the Materials Project"}, {"formula": "BaTeO3", "space_group": "P2_1/m", "share_of_atoms": 0.333, "formation_energy_eV_per_atom": -2.097, "structure_is_from": "the Materials Project"}], "energy_above_that_mixture_meV_per_atom": 52}, "notes_on_the_results": {"notes": ["Through its 12 O, Ba1 shares faces with 6 Ba, 2 Cu and 6 Te, and corners with 12 Ba. Through its 12 O, Ba2 shares faces with 6 Ba, 3 Cu and 5 Te, and corners with 12 Ba. Through its 6 O, Cu shares faces with 8 Ba, and corners with 6 Te. Through its 6 O, Te shares faces with 8 Ba, and corners with 3 Cu and 3 Te (Te–O–Te 180°).", "No lower state came from starting with parallel spins."]}, "run_times": {"relaxation_and_ground_state": ["The learned potential PET-MAD, first guess at the structure, which DFT may not use (15 atoms): 12 s on 4 vCPUs (AMD EPYC).", "r²SCAN single point, 4 runs (15 atoms): from 16 s (100 k-points, light settings) to 34 s (4×4×4 k-mesh, spin-polarised) on 4 vCPUs (Intel Xeon), summing to 1.7 min.", "r²SCAN single point (15 atoms, 525 k-points): 6 s on 16 vCPUs (AMD EPYC).", "r²SCAN relaxation (15 atoms, 240 k-points, 5 steps): 7 s on 16 vCPUs (AMD EPYC).", "r²SCAN single point with band energies (15 atoms, 288 k-points, bands at 117 k-points): 11 s on 16 vCPUs (AMD EPYC).", "r²SCAN single point with density of states (15 atoms, 100 k-points, 800-point k-mesh for the density of states): 11 s on 16 vCPUs (AMD EPYC).", "r²SCAN+SOC single point with density of states (15 atoms, 100 k-points, 800-point k-mesh for the density of states): 16 s on 16 vCPUs (AMD EPYC).", "Together these used 21 vCPU-minutes."]}}